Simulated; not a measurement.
{"material": "amorphous SiO₂/largely crystalline HfO₂ with an oxide layer of 75% Ca and 25% P", "family": "dipole layers between amorphous silica and largely crystalline hafnia", "design": {"dopant": "P", "codopant": "Ca", "share": 75}, "added_cations_1e14_per_cm2": {"Ca": 5.44, "P": 1.81}, "method": "Learned potentials made this structure. NEP89 quenched the two films, and PET-MAD relaxed them, and then, with every mass set to 25 u, melted the middle of the stack at 5000 K, held it at 3200 K for 4.5 ps, cooled it to 1400 K in 9 ps and then to 100 K, and relaxed it. r²SCAN at 500 eV (PAW, Γ point, dipole correction) then relaxed it for up to 12 steps, towards 0.12 eV/Å. Atoms tagged 0 stayed where the potentials put them, and those tagged 2 moved as one body. The undoped stacks' and crystalline oxides' values were calculated beforehand in the DFT code, with the same PAW files. A threshold shift is the vacuum step of a blank, which is the same stack with a layer of HfO₂, less this stack's. In trials with P alone, no chain of bonds joined the silica to the hafnia in 3 of 16 cells. The shift of such a cell is that of two separate faces with the oxide between them, and not of a bonded gate stack.", "check_against_measurements": "This method missed its check: for six elements, differences between mean shifts were 0.32 V off, where 0.25 was allowed and predicting no change gives 0.44. That supports a large change's direction, and not its size. The other quantities are unchecked. No measured shift was compared for Ca. No measured shift was compared for P.", "limits": "There is no silicon channel, gate metal or fixed charge, and the layer was put at the interface by hand. The potentials have no explicit long-range electrostatics. PET-MAD's energies favour large dipoles more than r²SCAN's do, so it probably exaggerates differences between layers. The slab's free faces can set its gap. The melt's height is fixed by an assumed volume for each oxide, which the added thickness mostly repeats.", "note": "This is one small glass. Its step scatters from glass to glass by 0.6 to 1.2 V, depending on the layer, so only the mean of many is a prediction. A state's shares are as the DFT code divides it among the atoms, and another division would give other shares.", "zero_of_the_shifts": "The blank only adds HfO₂ to HfO₂, which should shift nothing, yet its vacuum step lies 0.26 ± 0.05 V from that of the stack with no layer, for an unknown cause. So the zero of these shifts is unsure by about that much, and those from the blank were mostly more negative than the measured ones.", "threshold_shift_of_all_cells_V": {"mean": -0.69, "standard_error": 0.088, "cells": 128, "mean_from_the_stack_with_no_layer": -0.425}, "r2SCAN": {"vacuum_step_hafnia_less_silica_eV": 0.139, "slab_gap_eV": 4.114, "highest_filled_state_shares": {"Si": 0.0, "O": 0.94, "Hf": 0.06, "Ca": 0.0, "P": 0.0}, "lowest_empty_state_shares": {"Si": 0.25, "O": 0.7, "Hf": 0.0, "Ca": 0.04, "P": 0.0}, "threshold_shift_V": -2.281, "largest_force_left_eV_per_angstrom": 0.067, "dopants": {"Ca": {"effective_coordination_number": 4.61, "oxygen_bond_angstrom": 2.327, "share_of_its_oxygens_on_Si": 0.45, "share_of_its_oxygens_on_Hf": 0.5}, "P": {"effective_coordination_number": 3.89, "oxygen_bond_angstrom": 1.543, "share_of_its_oxygens_on_Si": 0.38, "share_of_its_oxygens_on_Hf": 0.38}}, "Si_O_Si_bridges": 43, "oxygens_on_one_Si": 10, "O_O_bonds": 0}, "structure_from_the_learned_potentials": {"cell_angstrom": [10.5, 10.5, 29.0], "elements": "Si Si O O O Si O Si Si O O Si O O Si O O O O O O Si O O Si Si Si Si O O O Si O O O O Si O Si O O O O O Si O O O Si O O Si O Si O O Si O O O Si O Si O O O O O Si O Si O Hf O Hf O O O O O O O O O Hf Hf Hf Hf O O O O O O O Hf Hf Hf O O O O O Hf Hf O O O O Hf O Hf O O O Hf O Hf Hf O Hf O O Hf O O O O Hf Hf Hf O Hf O O O O O Hf O Hf O O O Ca O O Ca O P Ca O O O O Ca Ca O O P O Ca O", "tags": "1101001110111000010010110100001001100010000000110111110001011111001110111111111111212121212221121122212222212222121221221212122121211121211112221111111111111111111", "positions_angstrom": [[3.243, 5.58, 13.663], [5.811, 7.548, 9.5], [6.332, 1.3, 5.131], [2.157, 4.671, 12.873], [5.314, 8.679, 8.338], [4.929, 1.329, 5.985], [3.021, 2.264, 13.173], [8.686, 5.158, 10.029], [3.014, 9.93, 10.946], [9.841, 3.925, 6.858], [7.772, 5.332, 11.363], [0.404, 9.031, 11.977], [1.222, 2.667, 11.424], [1.359, 10.039, 5.378], [8.41, 9.022, 7.325], [3.289, 8.158, 5.558], [5.456, 6.79, 6.354], [9.022, 6.718, 9.641], [3.045, 9.826, 7.571], [9.927, 9.384, 6.896], [4.704, 6.453, 9.91], [8.284, 3.799, 7.32], [1.398, 10.065, 11.069], [6.651, 1.997, 10.624], [10.483, 0.13, 6.023], [2.567, 7.07, 11.298], [7.74, 1.018, 5.905], [6.879, 6.454, 7.049], [4.402, 2.863, 6.065], [0.426, 1.409, 6.893], [9.27, 2.055, 10.955], [3.821, 6.833, 6.337], [3.861, 0.31, 5.294], [7.18, 5.652, 13.995], [10.058, 4.537, 10.573], [8.003, 7.577, 6.72], [0.567, 2.962, 7.284], [3.082, 6.84, 7.815], [0.013, 2.985, 10.447], [7.867, 2.301, 6.892], [8.279, 9.181, 8.917], [9.19, 0.723, 5.152], [6.716, 6.516, 8.668], [3.444, 5.372, 5.711], [4.472, 10.071, 8.344], [1.948, 3.514, 6.71], [7.634, 3.243, 12.808], [3.672, 3.564, 10.924], [2.856, 9.693, 5.94], [3.61, 6.709, 12.495], [0.835, 4.761, 15.369], [3.479, 5.846, 9.045], [6.832, 8.081, 10.643], [7.794, 2.004, 11.686], [8.104, 3.951, 8.912], [0.556, 2.949, 8.902], [3.469, 4.04, 6.66], [3.282, 8.381, 10.584], [7.447, 10.14, 6.687], [3.944, 0.205, 9.772], [7.985, 4.846, 12.906], [3.753, 10.314, 12.325], [2.57, 3.334, 12.03], [1.136, 7.558, 11.843], [3.98, 4.497, 8.165], [5.157, 0.792, 7.518], [2.296, 5.932, 10.133], [9.429, 8.82, 11.259], [3.768, 0.919, 13.548], [7.414, 4.981, 6.624], [8.442, 8.166, 10.181], [0.294, 9.476, 13.479], [7.508, 6.551, 19.779], [4.03, 4.326, 18.653], [7.671, 1.162, 19.705], [5.92, 4.201, 16.813], [1.408, 10.435, 18.583], [5.643, 7.88, 16.219], [5.382, 1.31, 13.698], [2.163, 5.679, 17.451], [7.924, 4.844, 18.808], [9.344, 2.542, 20.086], [2.36, 9.485, 23.86], [5.913, 7.848, 20.102], [2.358, 2.8, 22.335], [2.006, 3.99, 18.707], [5.857, 8.049, 22.34], [9.164, 9.012, 18.244], [4.108, 6.646, 21.854], [6.048, 2.359, 20.152], [9.359, 9.481, 23.865], [7.608, 9.168, 22.048], [2.357, 1.424, 23.807], [9.334, 7.562, 20.182], [2.134, 2.589, 20.16], [4.11, 0.135, 23.432], [1.192, 6.783, 16.208], [9.27, 3.562, 18.03], [2.358, 6.675, 23.81], [0.608, 9.168, 22.045], [0.611, 6.647, 21.854], [7.366, 1.323, 15.122], [0.608, 3.918, 22.042], [5.858, 2.801, 22.335], [7.609, 0.134, 23.433], [2.356, 4.233, 23.861], [7.606, 6.648, 21.854], [5.876, 5.294, 20.072], [4.107, 1.397, 21.851], [7.609, 5.384, 23.434], [0.611, 1.396, 21.849], [9.358, 2.8, 22.334], [0.065, 4.935, 18.887], [5.86, 4.229, 23.864], [7.209, 10.049, 18.582], [4.108, 5.384, 23.436], [7.61, 1.396, 21.85], [5.766, 8.656, 18.06], [0.609, 5.384, 23.433], [9.359, 6.671, 23.808], [0.584, 1.318, 19.7], [4.109, 3.919, 22.047], [2.229, 5.318, 20.215], [9.358, 8.05, 22.339], [2.342, 7.889, 20.121], [4.111, 9.171, 22.043], [9.358, 1.42, 23.803], [7.71, 7.564, 18.027], [2.359, 8.051, 22.338], [2.61, 8.944, 18.277], [0.609, 0.135, 23.431], [4.271, 9.927, 18.077], [4.06, 6.134, 19.858], [2.165, 8.59, 16.339], [5.858, 9.478, 23.869], [9.428, 9.411, 16.413], [9.359, 4.231, 23.862], [0.441, 7.74, 18.077], [6.091, 3.778, 18.685], [9.463, 0.003, 19.643], [0.674, 6.632, 19.76], [5.859, 1.419, 23.802], [7.609, 3.919, 22.045], [5.856, 6.67, 23.81], [4.946, 2.553, 9.6], [4.412, 4.783, 14.369], [7.646, 0.68, 12.688], [6.248, 3.457, 14.818], [0.585, 2.555, 17.991], [9.866, 4.97, 15.081], [0.816, 10.299, 15.396], [3.145, 0.201, 14.813], [9.675, 6.481, 15.49], [6.46, 9.561, 14.198], [9.014, 4.065, 15.998], [7.686, 7.772, 15.178], [4.078, 8.656, 14.762], [2.698, 6.629, 14.822], [7.663, 2.349, 18.081], [6.779, 0.531, 14.005], [9.549, 4.79, 13.565], [4.405, 5.752, 16.466], [4.144, 7.289, 18.267]]}, "structure_after_r2SCAN": {"cell_angstrom": [10.5, 10.5, 29.0], "elements": "Si Si O O O Si O Si Si O O Si O O Si O O O O O O Si O O Si Si Si Si O O O Si O O O O Si O Si O O O O O Si O O O Si O O Si O Si O O Si O O O Si O Si O O O O O Si O Si O Hf O Hf O O O O O O O O O Hf Hf Hf Hf O O O O O O O Hf Hf Hf O O O O O Hf Hf O O O O Hf O Hf O O O Hf O Hf Hf O Hf O O Hf O O O O Hf Hf Hf O Hf O O O O O Hf O Hf O O O Ca O O Ca O P Ca O O O O Ca Ca O O P O Ca O", "tags": "1101001110111000010010110100001001100010000000110111110001011111001110111111111111212121212221121122212222212222121221221212122121211121211112221111111111111111111", "positions_angstrom": [[3.179, 5.399, 13.573], [5.805, 7.543, 9.499], [6.332, 1.3, 5.131], [2.078, 4.522, 12.78], [5.314, 8.679, 8.338], [4.929, 1.329, 5.985], [2.895, 2.09, 13.251], [8.687, 5.127, 10.041], [2.95, 9.866, 10.9], [9.841, 3.925, 6.858], [7.711, 5.252, 11.323], [0.381, 9.027, 11.946], [1.184, 2.507, 11.389], [1.359, 10.039, 5.378], [8.41, 9.022, 7.325], [3.289, 8.158, 5.558], [5.456, 6.79, 6.354], [9.014, 6.695, 9.674], [3.045, 9.826, 7.571], [9.927, 9.384, 6.896], [4.707, 6.433, 9.906], [8.284, 3.799, 7.32], [1.334, 10.009, 10.953], [6.676, 1.717, 10.338], [10.483, 0.13, 6.023], [2.506, 7.023, 11.28], [7.74, 1.018, 5.905], [6.879, 6.454, 7.049], [4.402, 2.863, 6.065], [0.426, 1.409, 6.893], [9.232, 1.954, 10.891], [3.821, 6.833, 6.337], [3.861, 0.31, 5.294], [7.086, 5.385, 13.945], [10.034, 4.463, 10.601], [8.003, 7.577, 6.72], [0.567, 2.962, 7.284], [3.082, 6.84, 7.815], [-0.022, 2.906, 10.439], [7.867, 2.301, 6.892], [8.279, 9.181, 8.917], [9.19, 0.723, 5.152], [6.716, 6.516, 8.668], [3.444, 5.372, 5.711], [4.472, 10.071, 8.344], [1.948, 3.514, 6.71], [7.427, 3.051, 12.583], [3.684, 3.332, 11.004], [2.856, 9.693, 5.94], [3.52, 6.622, 12.487], [0.686, 4.379, 15.268], [3.477, 5.848, 9.039], [6.82, 8.068, 10.644], [7.71, 1.798, 11.51], [8.104, 3.951, 8.912], [0.556, 2.949, 8.902], [3.469, 4.04, 6.66], [3.229, 8.315, 10.546], [7.447, 10.14, 6.687], [3.916, 0.162, 9.773], [7.863, 4.619, 12.814], [3.606, 10.174, 12.326], [2.521, 3.133, 12.054], [1.081, 7.53, 11.812], [3.98, 4.497, 8.165], [5.157, 0.792, 7.518], [2.291, 5.864, 10.12], [9.393, 8.813, 11.268], [3.658, 0.733, 13.586], [7.414, 4.981, 6.624], [8.424, 8.158, 10.184], [0.332, 9.498, 13.437], [7.312, 6.049, 19.661], [3.832, 3.827, 18.514], [7.484, 0.687, 19.593], [5.754, 3.809, 16.702], [1.2, 9.97, 18.44], [5.474, 7.567, 16.112], [5.286, 1.108, 13.634], [1.979, 5.262, 17.382], [7.739, 4.345, 18.704], [9.151, 2.051, 19.957], [2.164, 8.936, 23.744], [5.726, 7.342, 20.004], [2.162, 2.251, 22.218], [1.825, 3.484, 18.574], [5.661, 7.5, 22.224], [8.981, 8.523, 18.168], [3.912, 6.097, 21.738], [5.858, 1.86, 20.032], [9.163, 8.932, 23.749], [7.412, 8.619, 21.931], [2.161, 0.875, 23.691], [9.146, 7.042, 20.061], [1.926, 2.087, 20.032], [3.914, -0.414, 23.316], [1.035, 6.394, 16.145], [9.072, 3.08, 17.896], [2.162, 6.126, 23.694], [0.412, 8.619, 21.928], [0.415, 6.098, 21.737], [7.348, 1.1, 14.935], [0.412, 3.369, 21.926], [5.662, 2.252, 22.218], [7.413, -0.415, 23.317], [2.16, 3.684, 23.745], [7.411, 6.099, 21.738], [5.672, 4.796, 19.93], [3.911, 0.848, 21.734], [7.413, 4.835, 23.317], [0.415, 0.847, 21.733], [9.162, 2.251, 22.218], [-0.118, 4.433, 18.743], [5.664, 3.68, 23.748], [7.035, 9.569, 18.489], [3.912, 4.835, 23.319], [7.414, 0.847, 21.734], [5.58, 8.213, 18.001], [0.413, 4.835, 23.316], [9.163, 6.122, 23.691], [0.377, 0.834, 19.582], [3.913, 3.37, 21.93], [2.037, 4.794, 20.092], [9.162, 7.501, 22.222], [2.156, 7.367, 20.012], [3.916, 8.622, 21.927], [9.162, 0.871, 23.687], [7.514, 7.086, 17.915], [2.164, 7.502, 22.221], [2.442, 8.493, 18.23], [0.413, -0.414, 23.314], [4.092, 9.493, 18.084], [3.855, 5.632, 19.733], [2.002, 8.225, 16.285], [5.662, 8.929, 23.752], [9.263, 8.965, 16.344], [9.163, 3.682, 23.746], [0.259, 7.27, 17.98], [5.893, 3.284, 18.558], [9.275, -0.492, 19.551], [0.49, 6.113, 19.644], [5.664, 0.87, 23.686], [7.413, 3.37, 21.928], [5.66, 6.121, 23.693], [4.951, 2.54, 9.56], [4.369, 4.575, 14.198], [7.497, 0.477, 12.499], [6.17, 3.197, 14.7], [0.378, 2.049, 17.844], [9.722, 4.607, 14.987], [0.708, 10.036, 15.502], [3.098, -0.013, 14.862], [9.536, 6.116, 15.384], [6.375, 9.343, 14.062], [8.854, 3.696, 15.879], [7.541, 7.478, 15.148], [3.912, 8.394, 14.731], [2.586, 6.316, 14.792], [7.472, 1.862, 17.951], [6.693, 0.307, 13.858], [9.411, 4.434, 13.465], [4.239, 5.359, 16.368], [3.977, 6.833, 18.158]]}, "run_times": ["melt and quench of 2 cells with the learned potential PET-MAD, 64 runs (163 atoms): 2,156 to 5,299 s each on 4 vCPUs (AMD EPYC, Intel Xeon).", "r²SCAN relaxation, 128 runs (163 atoms): 114 to 1,486 s each on 16 vCPUs (AMD EPYC, Intel Xeon).", "HSE06 single point, 4 runs (163 atoms): 415 to 686 s each on 16 vCPUs (AMD EPYC, Intel Xeon)."]}